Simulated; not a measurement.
{"formula": "FeCr2O4", "space_group": "Fd-3m", "property": "relaxed structure and ground state", "method": {"name": "MS2", "program": "VASP 6.6.1", "in_general": "The crystal is relaxed with density functional theory in VASP, a plane-wave PAW code, using MS2, a meta-GGA functional, with spin. DFT starts from a learned potential's guess (PET-MAD or PET-OMat) where that lies near the starting structure, and from the starting structure too where the guess goes far. A few collinear magnetic orders are tried wherever a moment survives, and the relaxation keeps the starting symmetry unless such an order lowers it. All this is at 0 K, for perfectly ordered crystals, without zero-point energy, spin–orbit coupling, a Hubbard U or long-range dispersion forces. VASP gives the energies, forces and stresses, and our own optimiser moves the atoms and the cell, with the stress corrected for the finite cutoff. In our tests, runs on one structure settled in states up to 0.17 eV per atom apart, and volumes were up to 8% too small."}, "caution": "Some of these results are doubtful; see the notes after them.", "values": {"volume_Å3_per_atom": 10.4, "density_g_per_cm3": 5.11, "formation_energy_eV_per_atom": -2.027, "band_gap_eV": 1.08, "least_direct_gap_eV": 1.13, "magnetic_order": "antiferromagnetic", "net_spin_moment_μB_per_formula_unit": 0.0, "largest_atomic_spin_moment_μB": 3.16}, "structure": {"origin_choice": 2, "cell": {"a": 8.351}, "sites": [["Fe", "8a", 0.125, 0.125, 0.125], ["Cr", "16d", 0.5, 0.5, 0.5], ["O", "32e", 0.2618, 0.2618, 0.2618]], "relaxed_in": "MS2", "starting_structure": "a measured one from the Crystallography Open Database", "before_relaxation": {"space_group": "Fd-3m", "origin_choice": 2, "cell": {"a": 8.376}, "sites": [["Fe", "8a", 0.125, 0.125, 0.125], ["Cr", "16d", 0.5, 0.5, 0.5], ["O", "32e", 0.2627, 0.2627, 0.2627]]}}, "measured": ["Measured at an unlisted temperature: a = 8.376 Å (Lenaz et al., Physics and Chemistry of Minerals, 2004; COD 9007325). The relaxed volume is 0.9% smaller. In the measured cell, the relaxed fractional coordinates put every atom within 0.02 Å of its measured place."], "notes_on_the_results": {"notes": ["Relaxed FeCr₂O₄: space group Fd-3m, 14 atoms in the primitive cell, 10.40 Å³ per atom, 5.11 g/cm³", "Neighbours: Fe has 4 O at 1.98 Å [FeO₄ tetrahedron]. Cr has 6 O at 1.99 Å [CrO₆ octahedron, angles 84 to 96°]. O has 1 Fe at 1.98 Å and 3 Cr at 1.99 Å. The shortest Cr–Cr distance is 2.95 Å, Fe–Cr 3.46 Å and Fe–Fe 3.62 Å.", "Formation energy: −2.027 eV per atom, from ferromagnetic bcc Fe (space group Im-3m), antiferromagnetic bcc Cr (space group Im-3m) and O₂ molecules.", "Magnetism: undecided, since the states that were compared may fill their orbitals differently. The results here are for the one that ends lowest, which is antiferromagnetic, with no net moment. Spins are opposed in half of the Cr–Cr pairs at 2.95 Å and in 7/12 of the Cr–Fe pairs at 3.46 Å. The spins form (110) layers 1.5 Å apart, two up and two down. The moments within atomic spheres, whose radii are about 0.4 of each atom's shortest bond and so grow with it, are Fe ±3.16, Cr ±2.35, O ±0.03 μB.", "This is the lowest state found from 22 collinear starts. On the structure to which parallel spins first relaxed, rougher runs with fewer k-points give the states these energies in meV per Fe or Cr atom, by the share of pairs that are opposed: this order (half of Cr–Cr at 2.96 Å and half of Fe–Fe at 3.63 Å), −150; 7/12 of Cr–Cr at 2.96 Å and 1/4 of Fe–Fe at 3.63 Å, −149; 2/3 of Cr–Cr at 2.96 Å and half of Fe–Fe at 3.63 Å, −146; Cr opposed to Fe, −75; parallel, 0. With each relaxed and with the full k-points, this state lies 76 meV per Fe or Cr atom below parallel spins. The list leaves out further states, from −141 up. In the list, the states at −75 and 0 are metals.", "The starting symmetry leaves electrons in a partly filled degenerate level, which this order's lower symmetry splits. Parallel spins weren't found with it split alike, so the difference between the two isn't a coupling of spins alone, and isn't counted as one.", "This order strains the crystal by up to 1.8% and shifts atoms by up to 0.05 Å, which is averaged out in the structure above.", "Band gap (MS2): 1.08 eV, indirect. The least direct gap is 1.13 eV. That is in the zone of the magnetic cell, which is twice as large as the crystal's primitive cell and folds its bands."]}, "run_times": {"this_calculation": ["VASP, MS2 single point, 20 runs (14 atoms, light settings): from 4.8 min (3×3×3 k-mesh, spin-polarised) to 16 min (4×4×4 k-mesh, spin-polarised) on 4 vCPUs, summing to 3.1 h.", "VASP, MS2 single point, 12 runs (spin-polarised): from 5.8 min (14 atoms, 5×5×5 k-mesh) to 39 min (28 atoms, 72 k-points) on 16 vCPUs, summing to 4.0 h.", "The learned potential PET-OMat, finite-difference Hessian to precondition DFT's relaxation, 5 runs: from 8 s (14 atoms) to 15 s (28 atoms) on 4 vCPUs (AMD EPYC), summing to 59 s.", "VASP, MS2 relaxation, 4 runs (spin-polarised): from 12 min (14 atoms, 5×5×5 k-mesh, 3 steps) to 60 min (28 atoms, 36 k-points, 6 steps) on 16 vCPUs, summing to 2.8 h.", "VASP, MS2 relaxation (28 atoms, 72 k-points, spin-polarised, 3 steps): 48 min on 32 vCPUs (AMD EPYC).", "VASP, MS2 single point with band energies (28 atoms, 72 k-points, bands at 125 k-points, spin-polarised): 2.0 h on 16 vCPUs (AMD EPYC).", "Together these used 179 vCPU-hours."]}}